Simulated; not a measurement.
{"formula": "K2ReI4Cl2", "space_group": "C2/m", "property": "magnetic ground state among collinear orders", "method": {"name": "r²SCAN+rVV10", "program": "dft", "known_error": "On insulators without a U in our tests, it told rightly whether a magnet has a net moment or is an antiferromagnet in 124 of 135, missed measured ordered moments by 0.4 μB on average, and gave an order to 9 of 22 that really have none. Its competing phases and elements may have used any of our builds. Put on one zero, their energies agreed within 0.13 meV per atom in nine of ten, but about one magnetic run in fifty ended in another state."}, "notes": ["The moments are spins alone, and a site's is that within a sphere whose radius is about 0.4 of its atom's shortest bond. That holds only a third to three quarters of a 4d or 5d ion's spin.", "The values with spin–orbit coupling rest on a further run, with no atom moved and the spins started along c. All the others leave it out.", "Without a U, the gap in r²SCAN+rVV10 of a compound with moments on an open d shell can be several times too narrow.", "With spin–orbit coupling a gap in r²SCAN+rVV10 is usually too narrow, so it needn't be nearer the real one than the gap without.", "The magnetic orders were compared without spin–orbit coupling, which is strong on Re, and can change which is lowest."], "caution": "Some of these results are doubtful; see the notes after them.", "structure": {"cell": {"a": 12.663, "b": 7.882, "c": 7.909, "beta": 128.91}, "sites": [["K", "4i", 0.2492, 0, 0.7941], ["Re", "2a", 0, 0, 0], ["I", "8j", 0.0328, 0.2447, 0.275], ["Cl", "4i", 0.2358, 0, 0.1855]], "relaxed_in": "r²SCAN+rVV10", "starting_structure": "a calculated one from the Alexandria database"}, "values": {"magnetic_order": "antiferromagnetic", "kind_of_order_is_decided_in_this_method": true, "net_moment_μB_per_formula_unit": 0.0, "site_moments_μB": {"Re": [1.8, -1.8], "Cl": [0.07, -0.07]}, "with_spin_orbit": {"sizes_of_spin_moments_μB": {"Re": 1.76}}, "without_it_on_the_same_k_points": {"sizes_of_spin_moments_μB": {"Re": 1.8}}, "list_of_orders": [{"order": "the ground state's order (spins opposed in half of the Re–Re pairs at 7.43 Å and half at 7.46 Å)", "energy_meV_per_magnetic_atom": -16.5}, {"order": "spins opposed in all of the Re–Re pairs at 7.43 Å and all at 7.46 Å", "energy_meV_per_magnetic_atom": -12.6}, {"order": "spins opposed in none of the Re–Re pairs at 7.43 Å and all at 7.46 Å", "energy_meV_per_magnetic_atom": -11.9}, {"order": "spins opposed in all of the Re–Re pairs at 7.43 Å and none at 7.46 Å", "energy_meV_per_magnetic_atom": -10.2}, {"order": "parallel spins", "energy_meV_per_magnetic_atom": 0}]}, "ground_state": {"method": "r²SCAN+rVV10", "program": "dft", "energy_above_hull_meV_per_atom": 15}, "notes_on_the_results": {"notes": ["By their coarse meshes of k-points, the list's energies can be several meV off.", "Spins are opposed in half of the Re–Re pairs at 7.43 Å and in half at 7.46 Å. The spins form alternating (1 1 −1) layers, 5.6 Å apart. With its spins parallel, the net moment is 3.00 μB per formula unit, which counts the spin outside the spheres too.", "This is the lowest state found from six collinear starts. The list's distances and energies, per Re, are from rougher runs with fewer k-points, on the structure relaxed from parallel spins. With the full k-points, and relaxed only where that promised a gain, this state lies 16.6 meV per Re below parallel spins. Relaxing this order promised next to no gain, so its structure is the one to which the parallel start relaxed. The list leaves out the state without moments, which lies at +1194."]}}